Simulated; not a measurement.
{"molecule": "NiOF", "what": "The cross section and rate for the ionisation of fluorooxonickel by electrons, with its polarisability, in the gas", "formula": "FNiO", "about": "Each species is calculated as one molecule in vacuum, in its lowest form found. Molecules are chosen to fill series, and some have never been made.", "series": ["The ions of MOF, in the gas", "The ions of Ni(O)X, in the gas"], "method": {"structure": "The lowest form found of the neutral, a quartet, from starts that the learned potential OrbMol-v2 proposed. It was relaxed in ωB97X-D3(BJ), in PySCF.", "cross_section": "The binary-encounter-Bethe (BEB) model of Kim and Rudd (Phys. Rev. A 50, 3954), a formula with no fitted constant, on the binding and kinetic energies of Hartree–Fock orbitals from PySCF 2.15.1. Those are in def2-TZVP. The level with the largest share (100%) of the orbital that ωB97X-D3(BJ)'s ion lacks is moved to ωB97M-V's vertical ionisation energy, as is any that lies above that, and the others keep Hartree–Fock's energies, which are often too deep. The rates depend strongly on those levels, so they're rougher than the peak. It's the total over all the ions that a collision gives, but leaves out excitation followed by autoionisation. Orbitals of like energies are listed together. Atoms beyond Ne have that basis uncontracted, and SBKJC core potentials, after Huo and Kim (Chem. Phys. Lett. 319, 576). Ionisation from those cores is left out.", "on_G₀W₀'s_levels": "The same sum, on ωB97X-D3(BJ)'s orbitals in that basis, with their binding energies from PySCF's G₀W₀ (density-fitted, by analytic continuation), and with no level moved. Each estimates a band of the photoelectron spectrum, without spin–orbit coupling, though beyond about 20 eV a real band often breaks up into satellites. Levels that DFT puts deeper than 40 eV only keep DFT's energies, and are marked so. A level's make-up is Löwdin's, in the free atoms' orbitals. Each spin has levels of its own, which only roughly stand for the ion's multiplets.", "dipole_and_polarisability": "ωB97M-V without its VV10 term, in PySCF, with all electrons in x2c-TZVPPall and diffuse functions. The polarisability is the electronic part alone, from the dipole in small static fields."}, "checks_against_measurements": ["On 1 measured peak cross section of a transition metal's compound, BEB on Hartree–Fock's levels is off by 0.30 Å² (2.0%), but that is too few to judge. BEB on G₀W₀'s levels is off by 9.7%.", "The rates, and the cross sections away from the peak, aren't checked.", "On 23 measured first photoelectron bands of transition metals' compounds (mostly closed shells), G₀W₀ is off by a mean of 0.25 eV (2.6%) and at most 0.7 eV, which passes the limit of 5% that was set beforehand. Their deeper levels aren't checked.", "On 16 measured polarisabilities (of hydrides, halides, three metallocenes and OsO4), ωB97M-V is off by a mean of 0.31 Å³ (3.6%), which passes the limit of 6% that was set beforehand, as do its trends. It had no case like this one, so this counts as unchecked."], "doubts": ["Some of these results are doubtful; see the notes after them."], "vertical_ionisation_energy_eV": {"ωB97M-V": 11.95, "PBE0-D3(BJ)": 11.87, "r²SCAN-D4": 11.76, "B2GP-PLYP-D3(BJ)": 12.71, "CCSD(T)": 12.24}, "Hartree–Fock_orbitals_[binding_eV,kinetic_eV,electrons]": [[11.6, 120.1, 2, "moved to the ionisation energy"], [15.2, 73.3, 1], [15.5, 104.5, 3], [15.9, 84.1, 2], [16.3, 79.4, 1], [16.6, 237.1, 2, "moved to the ionisation energy"], [17.2, 83.7, 3], [19.2, 246.2, 2], [22.4, 217.1, 3], [32.0, 78.8, 1], [37.8, 87.6, 1], [40.6, 105.3, 2], [85.0, 123.9, 1], [88.0, 125.9, 2], [93.1, 127.2, 2], [96.8, 129.3, 1], [133.6, 66.1, 1], [139.9, 67.3, 1], [561.3, 794.6, 2], [713.4, 1013.4, 2]], "BEB_cross_section_Å²": {"12 eV": 0.00226, "15 eV": 0.166, "20 eV": 0.874, "30 eV": 2.32, "50 eV": 3.94, "70 eV": 4.66, "100 eV": 5.06, "200 eV": 4.86, "500 eV": 3.42, "1000 eV": 2.26}, "its_peak": {"eV": 124, "Å²": 5.13}, "BEB_rate_coefficient_for_Maxwellian_electrons_m³_per_s": {"kT = 2 eV": {"value": 2.8e-17, "with_the_methods'_highest_and_lowest_ionisation_energies": [2e-17, 3e-17]}, "kT = 3 eV": {"value": 3.4e-16, "with_the_methods'_highest_and_lowest_ionisation_energies": [2.8e-16, 3.6e-16]}, "kT = 5 eV": {"value": 3.2e-15, "with_the_methods'_highest_and_lowest_ionisation_energies": [2.9e-15, 3.3e-15]}, "kT = 10 eV": {"value": 2.2e-14, "with_the_methods'_highest_and_lowest_ionisation_energies": [2.1e-14, 2.3e-14]}}, "on_G₀W₀'s_levels": {"G₀W₀_levels_[binding_eV,kinetic_eV,electrons,make-up]": [[12.1, 238.2, 1, "100% Ni 3d"], [12.4, 182.5, 1, "67% Ni 3d, 25% O 2p"], [12.5, 138.2, 1, "45% O 2p, 31% F 2p"], [12.6, 90.1, 1, "51% O 2p, 30% F 2p"], [12.6, 120.8, 1, "46% F 2p, 28% Ni 3d"], [12.6, 148.1, 1, "42% F 2p, 31% O 2p"], [12.7, 122.0, 1, "45% O 2p, 29% Ni 3d"], [13.1, 135.9, 1, "36% Ni 3d, 33% O 2p"], [13.8, 242.9, 2, "100% Ni 3d"], [14.1, 100.4, 1, "64% F 2p, 24% Ni 3d"], [14.3, 77.7, 2, "56% F 2p, 41% O 2p"], [14.4, 87.1, 1, "68% F 2p, 25% O 2p"], [14.4, 125.0, 1, "50% F 2p, 40% Ni 3d"], [15.7, 100.6, 1, "54% F 2p, 20% O 2p"], [16.4, 186.3, 2, "72% Ni 3d, 20% O 2p"], [17.2, 168.8, 1, "56% Ni 3d, 20% O 2p"], [28.5, 83.1, 1, "89% O 2s"], [31.0, 86.8, 1, "90% O 2s"], [35.0, 106.6, 2, "94% F 2s"], [76.0, 125.2, 3, "100% Ni 3p", "DFT's"], [77.9, 126.2, 2, "100% Ni 3p", "DFT's"], [80.5, 127.2, 1, "99% Ni 3p", "DFT's"], [117.0, 65.9, 1, "99% Ni 3s", "DFT's"], [119.7, 66.5, 1, "99% Ni 3s", "DFT's"], [524.6, 793.9, 2, "100% O 1s", "DFT's"], [672.4, 1012.9, 2, "100% F 1s", "DFT's"]], "BEB_cross_section_Å²": {"15 eV": 0.33, "20 eV": 1.41, "30 eV": 3.08, "50 eV": 4.88, "70 eV": 5.66, "100 eV": 6.08, "200 eV": 5.79, "500 eV": 4.05, "1000 eV": 2.66}, "its_peak": {"eV": 122, "Å²": 6.14}, "BEB_rate_coefficient_for_Maxwellian_electrons_m³_per_s": {"kT = 2 eV": 4.5e-17, "kT = 3 eV": 5.5e-16, "kT = 5 eV": 4.7e-15, "kT = 10 eV": 3e-14}, "agreement": "Its first level, at 12.14 eV, is 2% above ωB97M-V's vertical ionisation energy without its spin–orbit shift. Its peak is 20% above that on Hartree–Fock's levels, and its rate at kT = 3 eV is 61% above theirs."}, "in_ωB97M-V": {"dipole_moment_D": 0.77, "mean_polarisability_Å³": 4.32}, "atoms_in_ωB97X-D3(BJ)_Å": "Ni 0.000 0.000 0.000; O -0.741 0.899 1.103; F 0.802 -0.969 -1.195", "notes_on_the_results": {"doubts": ["The double hybrid lies 0.76 eV outside the other functionals' range for the vertical ionisation energy. Either side may be wrong, as where one determinant describes a species badly."]}, "run_times": ["ωB97X-D3(BJ) relaxations of a neutral species, with its vibrations, and its single points in four functionals and with spin–orbit coupling, and its ions at that structure, its Hartree–Fock orbitals and its dipole in small fields, in PySCF (3 atoms): 502 s on 4 vCPUs (AMD EPYC).", "ωB97X-D3(BJ) single points of a neutral and its cation, with the neutral's Hartree–Fock orbitals and G0W0 levels, in PySCF (3 atoms): 36 s on 4 vCPUs (Intel Xeon)."]}